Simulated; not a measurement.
{"formula": "TiS", "space_group": "P6_3/mmc", "property": "lattice thermal conductivity", "of": {"temperature_K": 300}, "method": {"name": "the phonons' Boltzmann equation with three-phonon, four-phonon and isotope scattering but none by electrons, and wave-like tunnelling between branches, on forces from r²SCAN", "program": "The DFT code, phono3py 4.13 and FourPhonon 1.3, with our own scripts for the force constants", "known_error": "In our test on six metals, against the lattice's part in published calculations that have the electrons' scattering, three came within 15% and three were about 2 to 4 times too high, and four carbides and nitrides that we checked for their high values were 4 to 9 times too high."}, "notes": ["The conductivity is a mean over directions, for the perfect lattice as it is at 0 K, whether or not that survives to this temperature.", "The force constants were fitted to the forces in 84 randomly displaced supercells, without the long-range forces of Born charges, which need a gap.", "In r²SCAN the crystal has no gap, or one of under 0.1 eV. Heat that electrons carry, which is most of a good metal's, is left out, and so is their scattering of phonons. In our test, InAs, InSb and black phosphorus, whose calculated gaps are under 0.1 eV, came within 13% of their measured conductivities. Cu, TiC and θ-TaN came within 15% of the lattice's part in published calculations that have that scattering, but W was 4 times as high. Al was about 2 to 3.5 times as high as published even without it. TiN, HfN, TaC and NbC, which were checked for their high values, were 4 to 9 times as high as published lattice parts.", "The strongest bonds set the cubic forces' share, which says little of a loosely held atom.", "The carriers' medians are weighted by the heat that each mode carries, and that of the free path needn't be the product of the other two. These medians follow whichever modes still carry the heat, so more scattering can raise them.", "Branches are counted from the lowest at each wavevector.", "The phonons' mesh has 3,971 wavevectors, and a listed mode's share of the heat is that of all its equivalent wavevectors together. The modes nearest Γ also stand for the longer waves that the mesh misses, so their shares, and those of the lowest frequencies, depend on the mesh.", "Tunnelling between branches is in the conductivity, and is left out of the shares of the heat and of the medians.", "The grains' walls are taken to scatter every phonon. The values by axis within one grain have the bulk crystal's tunnelling.", "The heat capacity and the diffusivity too are the vibrations' alone.", "The supercells' electrons are smeared by 0.2 eV, which weakens any anomaly that comes from the Fermi surface.", "Wavevectors q are in the reciprocal axes of the conventional cell.", "The remaining notes are on the crystal's structure and ground state.", "A real form can lie above another if it is made at high pressure or temperature. DFT can also misrank two forms, as r²SCAN puts rutile above anatase, and hcp Co above bcc."], "values": {"conductivity_W_per_m_K": 25, "conductivity_by_axis_W_per_m_K": {"a": 21, "b": 21, "c": 33}, "isotopically_pure_conductivity_W_per_m_K": 26, "conductivity_in_100_nm_grains_W_per_m_K": 15, "conductivity_by_axis_within_one_100_nm_grain_W_per_m_K": {"a": 12, "b": 12, "c": 21}, "frequency_below_which_heat_is_carried_in_100_nm_grains_cm-1": {"50%": 141, "90%": 231}, "percent_of_heat_by_the_lowest_three_branches_in_100_nm_grains": 71, "lattice_thermal_diffusivity_mm2_per_s": 10, "isochoric_heat_capacity_MJ_per_m3_K": 2.44, "heat_carriers": {"median_free_path_nm": 38, "median_speed_km_per_s": 4.1, "median_lifetime_ps": 9.0, "percent_of_heat_capacity_that_carries_half_the_heat": 2.6}, "frequency_below_which_heat_is_carried_cm-1": {"50%": 113, "90%": 214}, "percent_of_heat_by_frequency_cm-1": {"0 to 25": 5, "25 to 50": 16, "50 to 75": 8, "75 to 100": 14, "100 to 125": 14, "125 to 150": 12, "150 to 175": 9, "175 to 200": 8, "200 to 225": 6, "225 to 250": 4, "over 250": 4}, "percent_of_heat_by_branch": {"1": 36, "2": 17, "3": 28, "4": 9, "5": 5, "6": 3, "7 to 12": 3}, "modes_that_carry_the_most_heat": [{"branch": 3, "at": "q = (0, 0, 1/11)", "equivalent_wavevectors": 2, "frequency_cm-1": 39, "speed_km_per_s": 8.2, "lifetime_ps": 380, "percent_of_heat": 5.4}, {"branch": 1, "at": "q = (1/19, 0, 0)", "equivalent_wavevectors": 6, "frequency_cm-1": 24, "speed_km_per_s": 3.8, "lifetime_ps": 460, "percent_of_heat": 5.4}, {"branch": 3, "at": "q = (1/19, 0, 0)", "equivalent_wavevectors": 6, "frequency_cm-1": 41, "speed_km_per_s": 6.6, "lifetime_ps": 120, "percent_of_heat": 4.2}, {"branch": 1, "at": "q = (1/19, 0, 1/11)", "equivalent_wavevectors": 12, "frequency_cm-1": 32, "speed_km_per_s": 4.1, "lifetime_ps": 140, "percent_of_heat": 3.2}, {"branch": 3, "at": "q = (1/19, 0, 1/11)", "equivalent_wavevectors": 12, "frequency_cm-1": 66, "speed_km_per_s": 8.4, "lifetime_ps": 12, "percent_of_heat": 1.2}, {"branch": 3, "at": "q = (1/19, 1/19, 0)", "equivalent_wavevectors": 6, "frequency_cm-1": 71, "speed_km_per_s": 6.3, "lifetime_ps": 46, "percent_of_heat": 1.1}, {"branch": 2, "at": "q = (1/19, 0, 1/11)", "equivalent_wavevectors": 12, "frequency_cm-1": 36, "speed_km_per_s": 5.1, "lifetime_ps": 29, "percent_of_heat": 1.0}, {"branch": 3, "at": "q = (1/19, 0, 2/11)", "equivalent_wavevectors": 12, "frequency_cm-1": 97, "speed_km_per_s": 8.3, "lifetime_ps": 13, "percent_of_heat": 0.9}], "heat_capacity_weighted_anharmonic_linewidth_percent_of_frequency": 0.57, "cubic_forces_at_classical_thermal_displacements_percent_of_harmonic": 16, "four_phonon_percent_of_heat_carrying_phonons_scattering": 5, "tunnelling_percent_of_conductivity": 1}, "measured": ["Measured on TiS (α): thermal conductivity 4.81 W/(m K)."], "structure": {"cell": {"a": 3.266, "c": 6.418}, "sites": [["Ti", "2a", 0, 0, 0], ["S", "2c", "1/3", "2/3", 0.25]], "relaxed_in": "r²SCAN", "starting_structure": "a measured one from the Crystallography Open Database"}, "ground_state": {"method": "r²SCAN", "program": "dft", "energy_above_hull_meV_per_atom": 65, "magnetic_order": "none"}, "notes_on_the_results": {"notes": ["The conductivity would be 5% higher without four-phonon scattering, and 2% higher in the relaxation-time approximation.", "Our own correction for the longest sound waves, which phono3py's mesh samples poorly, gives 9% of the conductivity.", "By the fitted force constants, the lowest optical mode at Γ is 242 cm⁻¹, moving the atoms mostly perpendicular to c, with 100% of its kinetic energy on Ti; and the lowest mode of the waves that double the cell, at M, is 72 cm⁻¹, moving the atoms mostly perpendicular to c, with 84% of its kinetic energy on Ti and 16% on S.", "A separate calculation of its harmonic spectrum, by frozen waves, found no imaginary mode at its own wavevectors.", "The remaining notes are on the crystal's structure and ground state.", "The crystal lies 65 meV per atom above another structure of this formula, one from the Materials Project in space group P-6m2."]}, "run_times": {"this_property": ["Drawing of randomly displaced supercells: 1 s on 4 vCPUs (AMD EPYC).", "r²SCAN single point, 78 runs: from 10 s (20 atoms, 60 k-points) to 48 s (32 atoms, 96 k-points) on 16 vCPUs, summing to 22 min.", "r²SCAN single point, 10 runs (16 atoms): from 22 s (4×4×4 k-mesh) to 27 s (80 k-points) on 4 vCPUs (AMD EPYC), summing to 4.1 min.", "phono3py and FourPhonon, phonon Boltzmann transport with three-phonon scattering and randomly sampled four-phonon processes, after a fit of force constants to given forces (4 atoms, 3,971 three-phonon q-points): 5.8 min on 16 vCPUs (AMD EPYC).", "Together these used 7.6 vCPU-hours."]}}